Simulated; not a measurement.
{"formula": "Lu3SCl7", "space_group": "P3m1", "property": "effective masses", "method": {"name": "r²SCAN+rVV10 without spin–orbit coupling or phonons, as the bare bands' conductivity masses, averaged over each edge's carriers at 300 K", "program": "The DFT code and BoltzTraP2 26.3.1", "known_error": "We have no test on bands as narrow as its holes', whose masses depend strongly on the functional, and whose real carriers often hop as small polarons, while in our tests the electrons' masses of 12 semiconductors were 8% off HSE06's."}, "notes": ["A carrier's mass is the harmonic mean over directions.", "The distance to the next band is the least at one k-point, among the states within 0.1 eV of the edge.", "Values are capped at 50 mₑ. A heavier mass is only rough, and the interpolation's noise can make it far too light.", "Coordinates of k are in the reciprocal axes of the conventional cell.", "The remaining notes are on the crystal's structure and ground state.", "The gap of a halide in r²SCAN+rVV10 is typically 25 to 35% too narrow, by our tests."], "structure": {"cell": {"a": 7.649, "c": 5.896}, "sites": [["Lu", "3d", 0.1609, 0.8391, 0], ["S", "1a", 0, 0, 0.2411], ["Cl", "1b", "1/3", "2/3", 0.7459], ["Cl", "3d", 0.4927, 0.5073, 0.2304], ["Cl", "3d", 0.8379, 0.1621, 0.751]], "relaxed_in": "r²SCAN+rVV10", "starting_structure": "a calculated one, made by putting other elements into a structure from the Materials Project or the Crystallography Open Database and relaxing it with the learned potential PET-OMat"}, "values": {"electron_mass_mₑ": 1.2, "electron_masses_by_direction_mₑ": {"in the ab plane": 0.92, "along c": 3.8}, "electron_density_of_states_mass_mₑ": 2.2, "effective_density_of_conduction_states_at_300_K_per_cm3": 8.2e+19, "conduction_bottom_at": "Γ", "distance_to_the_next_conduction_band_eV": 0.0, "hole_mass_mₑ": 8.6, "hole_masses_by_direction_mₑ": {"in the ab plane": "over 50", "along c": 3.2}, "hole_density_of_states_mass_mₑ": 12, "effective_density_of_valence_states_at_300_K_per_cm3": 1e+21, "valence_top_at": "near k = (0.12, 0.12, 0)", "distance_to_the_next_valence_band_eV": 0.24}, "ground_state": {"method": "r²SCAN+rVV10", "program": "dft", "energy_above_hull_meV_per_atom": 36, "magnetic_order": "none"}, "notes_on_the_results": {"notes": ["Two bands meet at the conduction bottom, to within 5 meV.", "The valence band comes within 0.02 eV of its top at Γ too.", "Holes, whose edge lies at a point near k = (0.12, 0.12, 0): 54 mₑ in the ab plane and 3.20 along c, with a harmonic mean of 8.59. Their band comes within 0.02 eV of that edge at Γ, where the gap counts as direct. Their density-of-states mass, with all bands and valleys, is 11.9 mₑ. At the edge's own wavevector, the next band lies 0.38 eV lower. Among the states within 0.1 eV of the edge, that vertical distance falls to about 0.24 eV."]}, "run_times": {"this_property": ["r²SCAN+rVV10 single point with band energies, 2 runs (11 atoms, 36 k-points): 5 s (bands at 1 k-point) and 12 s (bands at 31 k-points) on 4 vCPUs (AMD EPYC).", "r²SCAN+rVV10 single point with band energies, 4 runs (11 atoms, 36 k-points): from 15 s (bands at 193 k-points) to 36 s (bands at 320 k-points) on 16 vCPUs, summing to 88 s.", "BoltzTraP2, band interpolation and Boltzmann transport (11 atoms, 6 bands, 441 irreducible k-points): 6 s on 4 vCPUs (AMD EPYC).", "Together these used 25 vCPU-minutes."]}}